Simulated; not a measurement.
{"material": "amorphous Ge₁₇As₈Se₄₅Te₃₀", "family": "infrared chalcogenide glasses", "design": {"base": "Se", "second": "Ge", "second_percent": 17, "third": "As", "third_percent": 8, "fourth": "Te", "fourth_percent": 30}, "nominal_atomic_percent": {"As": 8.0, "Ge": 17.0, "Se": 45.0, "Te": 30.0}, "method": "One cell of this glass, which learned potentials quenched from the melt and DFT then relaxed. One cell's values scatter about the glass's. The melts were cooled under a load, which was chosen to bring six trial glasses near their measured densities. So fast a quench leaves more disorder than a real glass has, and the composition may really crystallise or unmix. VASP then calculated the cells in r²SCAN+rVV10 at one k-point, without spin. A cell counts as relaxed if no force is over 0.15 eV/Å. A learned potential proposes how the ions follow a strain or a field, and directions in which it slides are pinned. That can leave one cell's modulus a fifth too high. The moduli are Voigt's averages, an upper bound. Neighbours are counted within 0.4 Å of the sum of their covalent radii but not across four-membered rings, and their means are over the atoms. The mean bond length averages each kind of bond's median. The formation energy is from the elements' crystals and molecules, whose runs had their own cutoff and k-meshes, with no correction. The electrons' responses are plain r²SCAN's. The spectrum is of independent electrons on a finer mesh, with the empty bands raised by HSE06's shift. Tauc's line is fitted where α is 100,000 to 400,000 per cm. The index is at 1550 nm, from that spectrum alone. The index leaves out the defects' absorption, below the Tauc gap or under 0.25 eV in r²SCAN. A nearly gapless cell's index can be a fifth from the others'.", "check_against_measurements": {"summary": "Against measurements on chalcogenide films and glasses, this method's mean error, and its root-mean-square error in a change, were: density 3% low and 4% (32 cases, and 1 with no value); Young's modulus 14% low and 20% (32 cases); index 7% high and 11% (18 cases); dielectric constant κ 4% high and 24% (8 cases, and 2 with no value); Tauc gap 22% low and 29% (27 cases). Over amorphous materials of all sorts, they were 1% high and 2% for 50 bond lengths, and 1% high and 13% for 53 coordination numbers. Between like materials the Tauc gap did no better than predicting no change. There were too few cases to judge dielectric constant κ. No formation energy or thermal conductivity was compared.", "properties": {"density": {"bar": "met", "least_change_taken_as_resolved": "10%"}, "Young's modulus": {"bar": "missed, with an error in a change of 20%, against a bar of 13% and 44% for predicting no change", "least_change_taken_as_resolved": "22%"}, "refractive index": {"bar": "missed, with an error in a change of 11%, against a bar of 3.5% and 22% for predicting no change", "least_change_taken_as_resolved": "13%"}, "mean bond length": {"bar": "missed, with an error in a change of 2.7% among films, against a bar of 2% and 22% for predicting no change", "least_change_taken_as_resolved": "4%"}, "mean coordination number": {"bar": "missed, with an error in a change of 13% (15% among films), against a bar of 10% and 69% for predicting no change", "least_change_taken_as_resolved": "17%"}}, "failed": {"Tauc gap, between like materials": "an error in a change of 29%, against a bar of 9% and 24% for predicting no change"}}, "atoms_in_the_cell": {"As": 8, "Ge": 17, "Se": 45, "Te": 30}, "density_g_per_cm3": 4.604, "youngs_modulus_gpa": 14.252, "mean_coordination": 2.44, "mean_bond_length_angstrom": 2.507, "formation_energy_ev_per_atom": -0.044, "static_dielectric_constant": 13.194, "refractive_index": 3.04, "tauc_gap_ev": 1.043, "bulk_modulus_gpa": 12.162, "shear_modulus_gpa": 5.462, "electronic_dielectric_constant": 8.632, "hse06_gap_between_levels_at_gamma_ev": 1.551, "failures": [], "structure_from_the_learned_potential": {"cubic_cell_side_angstrom": 14.765, "positions_angstrom": {"As": [[10.579, 11.911, 8.995], [1.461, 13.449, 9.525], [4.134, 8.73, 4.676], [10.766, 2.806, 12.339], [10.255, 8.28, 8.185], [5.236, 4.315, 13.937], [4.328, 7.344, 6.755], [2.662, 11.828, 0.57]], "Ge": [[10.798, 14.15, 7.79], [14.052, 5.981, 11.751], [9.424, 14.689, 10.837], [13.365, 3.787, 3.22], [0.714, 7.818, 7.074], [3.886, 2.776, 10.692], [12.073, 5.407, 0.342], [13.804, 4.695, 6.706], [2.151, 0.523, 4.778], [13.64, 12.233, 7.089], [1.833, 3.15, 12.824], [6.9, 7.109, 13.385], [0.294, 0.499, 2.266], [6.693, 8.209, 9.854], [3.496, 0.827, 7.549], [6.965, 5.252, 7.291], [9.832, 4.501, 7.811]], "Se": [[7.2, 14.695, 9.972], [0.481, 14.317, 0.074], [1.297, 1.36, 6.837], [7.842, 8.698, 11.893], [10.156, 5.578, 9.916], [4.494, 2.818, 8.405], [5.993, 5.999, 9.364], [10.555, 6.361, 1.91], [5.261, 5.27, 5.69], [0.276, 4.342, 8.738], [9.49, 0.883, 12.989], [7.882, 3.138, 7.921], [10.542, 10.034, 6.394], [10.984, 1.106, 9.495], [12.642, 14.25, 6.298], [2.436, 1.153, 11.658], [2.139, 1.906, 2.826], [2.302, 6.069, 6.852], [4.797, 6.332, 12.629], [8.945, 6.135, 6.288], [13.188, 7.676, 10.009], [7.992, 9.207, 8.116], [4.398, 0.155, 5.437], [14.206, 5.118, 1.435], [9.959, 9.486, 0.267], [3.812, 13.903, 9.163], [2.502, 4.69, 11.13], [12.126, 6.667, 13.158], [14.365, 3.1, 13.604], [10.2, 12.529, 11.298], [4.798, 9.46, 10.414], [0.804, 10.36, 1.0], [5.743, 2.617, 12.187], [13.002, 11.939, 9.326], [12.939, 1.471, 2.73], [0.298, 3.878, 4.862], [1.822, 11.897, 11.182], [13.346, 7.0, 6.303], [0.798, 13.534, 3.873], [0.742, 7.465, 3.409], [8.958, 0.234, 6.511], [8.503, 5.333, 13.577], [5.198, 10.494, 5.901], [3.031, 3.739, 0.002], [13.227, 4.051, 10.193]], "Te": [[7.35, 2.301, 0.941], [7.255, 12.347, 8.99], [12.495, 12.126, 2.077], [4.174, 10.385, 13.799], [4.01, 12.03, 2.868], [7.683, 12.856, 6.245], [6.575, 13.531, 14.388], [4.424, 12.777, 12.519], [6.804, 3.993, 2.99], [11.584, 11.605, 14.309], [10.034, 12.111, 3.286], [13.412, 1.488, 11.824], [11.002, 4.702, 3.916], [12.825, 14.461, 14.027], [12.946, 10.219, 5.569], [3.329, 9.962, 8.356], [1.952, 8.108, 1.299], [0.786, 9.045, 9.387], [6.814, 8.025, 1.063], [8.347, 4.245, 11.292], [11.004, 3.044, 0.131], [11.718, 3.1, 6.661], [11.1, 9.027, 10.623], [1.464, 9.424, 5.008], [5.244, 0.488, 1.242], [1.459, 12.24, 7.028], [5.166, 6.03, 1.95], [7.154, 9.638, 4.379], [10.197, 9.349, 2.775], [6.649, 11.545, 2.236]]}}, "structure_relaxed_by_dft": {"cubic_cell_side_angstrom": 14.924, "positions_angstrom": {"As": [[10.633, 12.08, 9.286], [1.327, 13.487, 9.706], [3.88, 8.938, 4.771], [10.948, 2.971, 12.606], [10.191, 8.493, 8.43], [5.282, 4.297, 14.015], [4.253, 7.49, 6.836], [2.831, 11.978, 0.27]], "Ge": [[10.87, 14.256, 7.998], [14.108, 6.068, 11.677], [9.5, 0.054, 11.043], [13.674, 3.91, 3.211], [0.57, 7.815, 7.275], [3.908, 2.744, 10.75], [12.387, 5.45, 0.327], [13.907, 4.596, 6.751], [2.256, 0.514, 4.867], [13.665, 12.205, 7.2], [1.862, 3.129, 12.869], [6.927, 7.107, 13.412], [0.433, 0.655, 2.322], [6.578, 8.345, 9.957], [3.541, 0.684, 7.7], [6.998, 5.424, 7.326], [9.897, 4.604, 7.798]], "Se": [[7.238, 14.876, 10.223], [0.741, 14.762, 0.092], [1.373, 1.3, 6.931], [7.732, 8.846, 12.005], [10.209, 5.658, 9.929], [4.608, 2.68, 8.492], [6.005, 6.106, 9.407], [11.339, 6.786, 1.972], [5.314, 5.504, 5.702], [0.165, 4.062, 8.765], [9.598, 1.071, 13.182], [7.919, 3.266, 7.908], [10.512, 10.378, 6.775], [10.979, 1.198, 9.568], [12.707, 14.276, 6.484], [2.462, 1.109, 11.734], [2.347, 1.953, 2.959], [2.285, 6.166, 7.155], [4.793, 6.375, 12.733], [9.0, 6.297, 6.348], [13.079, 7.828, 10.075], [7.885, 9.361, 8.246], [4.452, 14.903, 5.594], [14.572, 5.087, 1.348], [10.515, 9.497, 0.141], [3.724, 13.97, 9.372], [2.508, 4.647, 11.141], [12.189, 6.524, 13.178], [14.536, 3.2, 13.639], [10.41, 12.889, 11.581], [4.668, 9.582, 10.529], [1.026, 10.403, 0.545], [5.788, 2.65, 12.226], [13.071, 11.898, 9.458], [13.218, 1.585, 2.792], [0.379, 3.939, 4.938], [1.594, 11.92, 11.295], [13.376, 6.901, 6.512], [0.808, 13.787, 3.895], [0.699, 7.646, 3.396], [9.003, 0.106, 6.694], [8.55, 5.351, 13.501], [5.059, 10.62, 6.016], [3.072, 3.698, 14.823], [13.179, 4.177, 10.142]], "Te": [[7.367, 2.389, 0.847], [7.353, 12.477, 9.346], [13.028, 11.959, 2.099], [4.593, 10.477, 14.026], [3.983, 12.332, 2.687], [7.605, 12.947, 6.578], [7.161, 13.647, 14.834], [5.581, 12.697, 12.773], [6.851, 4.006, 2.974], [12.072, 11.501, 14.49], [10.441, 12.6, 2.914], [13.479, 1.578, 11.961], [11.283, 4.88, 3.73], [13.304, 14.57, 14.113], [12.826, 10.211, 5.705], [3.157, 10.054, 8.497], [2.152, 8.288, 1.464], [0.614, 9.192, 9.508], [7.008, 7.861, 1.002], [8.38, 4.23, 11.219], [11.109, 3.17, 0.262], [11.725, 3.14, 6.644], [11.026, 9.12, 10.892], [1.207, 9.54, 5.273], [5.453, 0.371, 1.334], [1.33, 12.279, 7.11], [5.233, 5.998, 1.907], [6.807, 9.588, 4.429], [9.806, 9.985, 2.604], [6.602, 11.484, 2.314]]}}, "run_times": ["melt and quench on a learned NEP in LAMMPS, and an anneal on PET-MAD-S 1.6, 6 runs (100 atoms): 1,258 to 1,373 s each on 4 vCPUs (AMD EPYC).", "r²SCAN+rVV10 relaxation in VASP, 6 runs (100 atoms): 435 to 1,335 s each on 16 vCPUs (AMD EPYC).", "r²SCAN response to a field in VASP, 4 runs (100 atoms): 1,829 to 3,331 s each on 16 vCPUs (AMD EPYC, Intel Xeon).", "r²SCAN+rVV10 force constants in VASP, 4 runs (100 atoms): 662 to 3,562 s each on 16 vCPUs (AMD EPYC, Intel Xeon).", "r²SCAN+rVV10 elastic constants in VASP, 6 runs (100 atoms): 1,247 to 1,731 s each on 16 vCPUs (AMD EPYC).", "HSE06 levels in VASP, 4 runs (100 atoms): 233 to 570 s each on 16 vCPUs (AMD EPYC).", "r²SCAN optical spectrum in VASP, 4 runs (100 atoms): 514 to 1,939 s each on 16 vCPUs (AMD EPYC, Intel Xeon)."]}